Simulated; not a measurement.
{"material": "amorphous As₈Se₅₆Te₃₆", "family": "infrared chalcogenide glasses", "design": {"base": "Se", "second": "Te", "second_percent": 36, "third": "As", "third_percent": 8, "fourth": null, "fourth_percent": 0}, "nominal_atomic_percent": {"As": 8.0, "Se": 56.0, "Te": 36.0}, "method": "One cell of this glass. A learned potential (a NEP) made a melt of about 100 atoms at 1400 K. The DFT code then cooled it on r²SCAN+rVV10's own forces, from 1200 to 300 K at 14 K/ps under 0.3 GPa, at Γ, with large-core PAW datasets, a cutoff of 300 eV, a smearing of 0.15 eV, steps of 10 fs and a loose convergence of the electrons. It then relaxed the atoms and the volume at 0 K, with its usual datasets. One cell's values scatter about the glass's. The load was chosen to bring six trial glasses near their measured densities when a learned potential cooled them. So fast a quench leaves more disorder than a real glass has, and the composition may really crystallise or unmix. The DFT code calculated the cells in r²SCAN+rVV10 at Γ, without spin. A cell counts as relaxed if no force is over 0.15 eV/Å. A learned potential proposes how the ions follow a strain or a field, and directions in which it slides are pinned. That can leave one cell's modulus a fifth too high. The moduli are Voigt's averages, an upper bound. Neighbours are counted within 0.4 Å of the sum of their covalent radii but not across four-membered rings, and their means are over the atoms. The mean bond length averages each kind of bond's median. The formation energy is from the elements' crystals, in the same build and at the same cutoff but on their own k-meshes, with no correction. The electrons' responses are plain r²SCAN's. ε∞ and the Born charges are by perturbation theory, on a shifted 2×2×2 mesh. The spectrum is the DFT code's, of independent electrons on a 2×2×2 mesh, with the empty bands raised by HSE06's shift. Tauc's line is fitted where α is 100,000 to 400,000 per cm. The index is at 1550 nm, from that spectrum alone. The index leaves out the defects' absorption, below the Tauc gap or under 0.25 eV in r²SCAN. From that cut up to the foot of the range of Tauc's fit, or to 0.2 eV above the cut if that is higher, ε₂ is capped by a curve of Tauc's form, (1 − cut/E)², which is scaled to meet the spectrum there, so that ε₂ falls to zero with no step. That shape is a choice. The cut, and the share of ε₂ that the cap keeps, are the whole glass's. A nearly gapless cell's index can be a fifth from the others'. In plain r²SCAN this cell's gap is 0.87 eV at Γ, but 0.63 eV on the spectrum's mesh, so a gap at Γ overstates its band gap.", "check_against_measurements": "None of these values has been checked against measurements.", "atoms_in_the_cell": {"As": 8, "Se": 56, "Te": 36}, "density_g_per_cm3": 4.94, "youngs_modulus_gpa": null, "mean_coordination": 2.2, "mean_bond_length_angstrom": 2.545, "formation_energy_ev_per_atom": 0.063, "static_dielectric_constant": 16.347, "refractive_index": 3.307, "tauc_gap_ev": 1.082, "bulk_modulus_gpa": null, "shear_modulus_gpa": null, "electronic_dielectric_constant": 10.856, "hse06_gap_between_levels_at_gamma_ev": 1.3, "failures": [], "structure_relaxed_by_dft": {"cubic_cell_side_angstrom": 14.786, "positions_angstrom": {"As": [[8.809, 13.088, 2.061], [13.26, 3.47, 3.418], [13.914, 6.897, 2.175], [8.343, 4.258, 1.902], [9.397, 9.088, 2.489], [10.477, 4.238, 8.874], [0.304, 8.427, 6.588], [3.194, 13.204, 7.706]], "Se": [[0.763, 1.185, 11.872], [7.466, 9.124, 12.338], [13.244, 4.007, 11.278], [6.996, 14.583, 8.698], [11.169, 0.699, 12.758], [0.808, 6.833, 8.296], [8.265, 2.116, 3.144], [5.526, 11.68, 9.369], [3.051, 7.071, 11.845], [1.707, 0.037, 6.612], [2.407, 7.066, 4.285], [1.63, 6.911, 2.117], [8.36, 3.284, 8.586], [8.284, 7.64, 0.903], [4.479, 12.652, 5.824], [3.864, 4.44, 8.552], [13.731, 9.722, 14.088], [4.158, 10.002, 10.479], [14.481, 14.26, 7.795], [11.16, 12.739, 2.533], [8.078, 13.229, 5.312], [4.995, 0.06, 2.758], [0.086, 14.191, 1.176], [7.791, 4.064, 5.399], [14.641, 2.739, 5.968], [11.737, 8.729, 8.443], [14.065, 14.097, 11.755], [10.139, 3.878, 5.293], [0.191, 12.028, 4.023], [14.176, 7.465, 13.651], [9.956, 7.554, 4.236], [4.406, 9.068, 1.686], [11.604, 0.563, 5.222], [4.088, 5.941, 13.661], [11.81, 2.18, 8.377], [6.449, 3.946, 0.462], [10.185, 12.412, 8.397], [9.726, 11.691, 6.235], [10.404, 13.417, 11.826], [0.694, 3.002, 2.627], [13.424, 5.764, 4.195], [13.379, 9.143, 2.953], [10.919, 5.463, 6.837], [8.701, 11.67, 0.075], [2.14, 9.976, 6.706], [7.268, 5.552, 3.635], [6.35, 6.775, 6.882], [7.458, 5.154, 13.306], [9.013, 11.01, 9.951], [3.51, 13.384, 14.104], [7.503, 9.905, 3.755], [11.936, 3.957, 1.36], [1.092, 1.841, 9.578], [11.941, 0.098, 2.919], [7.466, 1.66, 12.409], [12.455, 6.071, 10.501]], "Te": [[5.93, 10.671, 7.112], [13.762, 10.28, 7.943], [14.05, 3.439, 8.616], [11.923, 8.986, 5.022], [4.551, 0.592, 8.622], [3.914, 3.597, 12.643], [0.912, 14.452, 3.678], [1.262, 5.15, 11.529], [1.869, 4.267, 5.843], [8.801, 0.752, 0.974], [10.579, 7.387, 14.543], [5.968, 14.553, 0.443], [10.997, 9.55, 10.751], [5.084, 10.18, 12.773], [3.921, 6.938, 7.817], [10.916, 11.692, 13.582], [5.542, 3.869, 10.367], [7.747, 8.454, 8.209], [3.428, 9.538, 4.361], [1.14, 11.027, 13.752], [8.331, 0.57, 6.648], [4.199, 2.849, 5.348], [1.913, 0.552, 14.755], [14.632, 7.526, 11.0], [0.756, 4.068, 0.247], [7.062, 7.286, 10.709], [9.93, 4.94, 13.237], [1.914, 10.901, 2.506], [0.742, 12.078, 11.249], [5.929, 11.039, 2.1], [9.577, 1.874, 11.003], [4.258, 2.539, 2.611], [4.081, 14.362, 11.545], [13.254, 2.712, 14.418], [6.77, 13.978, 12.008], [12.713, 13.271, 6.293]]}}, "notes_on_the_results": {"why_null": "Values of youngs_modulus_gpa, bulk_modulus_gpa and shear_modulus_gpa that aren't known to be sound are left out."}, "run_times": ["melt and quench on a learned NEP in LAMMPS, and an anneal on PET-MAD-S 1.6, of which only 4 hot melts are used here, 6 runs (100 atoms): 935 to 1,056 s each on 4 vCPUs (AMD EPYC).", "r²SCAN+rVV10 dynamics in the DFT code, for one of a quench's four stages, 16 runs (100 atoms): 181 to 380 s each on one H100.", "r²SCAN+rVV10 relaxation, 4 runs (100 atoms): 770 to 959 s each on 8 vCPUs (Intel Xeon).", "r²SCAN optical spectrum and HSE06 levels in the DFT code, 4 runs (100 atoms): 134 to 381 s each on 16 vCPUs (AMD EPYC, Intel Xeon).", "r²SCAN+rVV10 elastic constants in the DFT code, with the ions' moves proposed by the learned potential PET-MAD-S 1.6, 4 runs (100 atoms): 248 to 411 s each on 16 vCPUs (AMD EPYC, Intel Xeon).", "r²SCAN response to a field in the DFT code, 4 runs (100 atoms): 25 to 38 s each on one H100.", "r²SCAN+rVV10 force constants in the DFT code, along moves proposed by the learned potential PET-MAD-S 1.6, 4 runs (100 atoms): 202 to 280 s each on 16 vCPUs (AMD EPYC, Intel Xeon)."]}